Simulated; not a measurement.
{"formula": "CuCd2GaTe4", "space_group": "I-42m", "property": "surface energy and band edges", "of": {"face": "(0 0 1)", "termination": "half a plane of Cd, with 2 Te at 1.74 Å beneath it as cut"}, "method": {"name": "r²SCAN+rVV10 on a slab, with HSE06 for the band edges that are marked so", "program": "dft", "known_error": "In our tests on ten faces, ionisation energies were on average 0.4 eV off in HSE06 and 0.8 in r²SCAN, and up to 1.1 and 1.7 too low (MgO), and seven faces' affinities 0.3 and 0.4 eV off on average, and up to 0.9 and 1.2; the surface energy is untested."}, "notes": ["The cut leaves half of one plane on each side, and a face that ends in a whole plane can have very different values.", "The cut breaks 10.3 Cd–Te (2.80 Å) bonds per nm², for the two new faces together.", "The slab is bare and stoichiometric. A learned potential (PET-OMat) chose its cut and starting positions, from which r²SCAN+rVV10 relaxed it, with its middle held. A reconstruction may have been missed.", "The remaining notes are on the crystal's structure and ground state.", "r²SCAN+rVV10 puts Cu's and Ag's filled d levels too high, so such a compound's gap is typically 0.6 to 1.1 eV too narrow, and can close.", "With spin–orbit coupling a gap in r²SCAN+rVV10 is usually too narrow, so it needn't be nearer the real one than the gap without."], "caution": "Some of these results are doubtful; see the notes after them.", "values": {"surface_energy_J_per_m2": 0.54, "ionisation_energy_eV": 4.74, "electron_affinity_eV": 3.95, "ionisation_energy_hse06_eV": 5.05, "electron_affinity_hse06_eV": 3.71, "gap_at_face_eV": 0.8, "tensile_surface_stress_averaged_over_directions_N_per_m": 0.1, "outer_atoms_move_out_from_slab_middle_A": {"Cd": -1.45}}, "structure": {"cell": {"a": 6.217, "c": 12.656}, "sites": [["Cu", "2a", 0, 0, 0], ["Cd", "4d", 0, 0.5, 0.25], ["Ga", "2b", 0, 0, 0.5], ["Te", "8i", 0.246, 0.246, 0.1125]], "relaxed_in": "r²SCAN+rVV10", "starting_structure": "a calculated one from the Materials Project", "slab": {"atoms": 24, "thickness_A": 19.0, "surface_cell": {"a": 6.22, "b": 6.22, "gamma": 90.0}}}, "ground_state": {"method": "r²SCAN+rVV10", "program": "dft", "energy_above_hull_meV_per_atom": 24, "magnetic_order": "none"}, "notes_on_the_results": {"notes": ["Relaxing moves Cd atoms by up to 1.4 Å, so the values are of a face that has rearranged, and may no longer end as it was cut.", "The values leave out spin–orbit coupling, which takes the crystal's gap from 0.80 to 0.58 eV, and can move both band edges."]}, "run_times": {"this_property": ["The learned potential PET-OMat, first guess at the structure, which DFT may not use (8 atoms): 10 s on 4 vCPUs (AMD EPYC).", "The learned potential PET-OMat, screening and relaxations of candidate slabs, 3 runs (at most 128 atoms): from 50 s (1 face) to 3.6 min (13 faces) on 16 vCPUs (AMD EPYC), summing to 5.3 min.", "r²SCAN+rVV10 single point (40 atoms, 16 k-points, cell with vacuum): 4 s on one H100 GPU.", "r²SCAN+rVV10 single point, 8 runs: from 10 s (8 atoms, 128 k-points) to 2.7 min (24 atoms, 16 k-points, cell with vacuum) on 4 vCPUs, summing to 9.6 min.", "r²SCAN+rVV10 single point, 4 runs (cell with vacuum): from 26 s (24 atoms, 25 k-points) to 1.9 min (64 atoms, 10 k-points) on 16 vCPUs (AMD EPYC), summing to 4.5 min.", "r²SCAN+rVV10 relaxation in a fixed cell, 2 runs (9 k-points, cell with vacuum): 5 s (24 atoms, 5 steps) and 6 s (40 atoms, 6 steps) on one H100 GPU.", "r²SCAN+rVV10 relaxation in a fixed cell, 4 runs (cell with vacuum): from 13 s (16 atoms, 16 k-points, 5 steps) to 4.4 min (64 atoms, 8 k-points, 6 steps) on 16 vCPUs (AMD EPYC), summing to 6.8 min.", "r²SCAN+rVV10 single point with band energies, 2 runs: 12 s (8 atoms, 75 k-points, bands at 1 k-point) and 4.3 min (40 atoms, 16 k-points, bands at 13 k-points, cell with vacuum) on 4 vCPUs.", "r²SCAN+rVV10 single point with band energies, 2 runs (cell with vacuum): 41 s (24 atoms, 25 k-points, bands at 16 k-points) and 3.8 min (64 atoms, 10 k-points, bands at 14 k-points) on 16 vCPUs (AMD EPYC).", "HSE06 single point with band energies (8 atoms, 75 k-points, bands at 1 k-point): 24 s on 16 vCPUs (AMD EPYC 9R45).", "HSE06 single point, 2 runs (9 k-points, cell with vacuum): 5.2 min (16 atoms) and 11 min (24 atoms) on 16 vCPUs.", "HSE06 single point (48 atoms, 6 k-points, cell with vacuum): 4.7 h on 32 vCPUs (AMD EPYC).", "Together these used 162 vCPU-hours and 15 s of an H100.", "These runs were for 3 cuts of its faces together."]}}